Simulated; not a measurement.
{"formula": "MgIn2Sn5", "space_group": "Imm2", "property": "relaxed structure and formation energy", "method": {"name": "r²SCAN", "program": "dft", "known_error": "On alloys and other crystals with few anions or none in our tests, it missed measured formation enthalpies by 0.05 eV per atom and volumes by 1.5% on average. Its competing phases and elements may have used any of our builds. Put on one zero, their energies agreed within 0.13 meV per atom in nine of ten, but about one magnetic run in fifty ended in another state."}, "notes": ["The values with spin–orbit coupling rest on a further run, with no atom moved. All the others leave it out.", "The hull is built from a list of measured and predicted phases of these elements, in the same method. Most of those were relaxed by a learned potential and then loosely by DFT, which in a few left the potential's cell as it was.", "The states at the Fermi level are averaged over about 0.1 eV.", "A label such as In1 counts that element's sites, in the structure's order.", "The formation energy is relative to hcp Mg, tetragonal In and grey Sn.", "Our list of phases has no other structure of this formula, so none was compared.", "r²SCAN puts grey tin, the reference for Sn, about 0.1 eV per atom too far below white tin, the metal (against the real difference in Mehl et al., arXiv:2010.07168). So a metal's formation energy can be about 0.1 eV too high for each Sn atom, as our fit to measured intermetallics also finds, with a wide scatter. That changes its energy above the hull only where elemental Sn is a competing phase."], "values": {"formation_energy_eV_per_atom": 0.109, "energy_above_hull_meV_per_atom": 158, "cohesive_energy_eV_per_atom": 2.74, "band_gap_eV": 0.0, "states_at_fermi_level_per_eV_per_atom": 0.5, "unenhanced_sommerfeld_coefficient_mJ_per_K2_per_mol_of_atoms": 1.17, "density_g_per_cm3": 6.7, "volume_Å3_per_atom": 26.24, "magnetic_order": "none", "formation_energy_with_spin_orbit_eV_per_atom": 0.112, "band_gap_with_spin_orbit_eV": 0.0, "states_at_fermi_level_with_spin_orbit_per_eV_per_atom": 0.5, "dimensions_of_bonding": 3, "is_polar": true, "nearest_neighbours_Å": {"Sn–Sn": 3.2, "In–In": 3.21, "Mg–Sn": 3.21}, "neighbours": {"Mg": "10 Sn at 3.21 to 3.52 Å and 2 In at 3.41 Å [cuboctahedron]", "In1": "2 In at 3.21 and 3.52 Å and 10 Sn (4 at 3.31, 4 at 3.32 and 2 at 3.42 Å) [cuboctahedron]", "In2": "2 In at 3.21 and 3.52 Å, 8 Sn (4 at 3.26 and 4 at 3.36 Å) and 2 Mg at 3.41 Å [cuboctahedron]", "Sn1": "2 Mg at 3.21 and 3.52 Å, 8 Sn (4 at 3.29 and 4 at 3.34 Å) and 2 In at 3.42 Å [cuboctahedron]", "Sn2": "6 Sn at 3.20 to 3.62 Å, 4 In at 3.26 to 3.36 Å and 2 Mg at 3.28 and 3.35 Å"}, "lowest_mixture_of_other_formulas": [{"formula": "Sn", "share_of_atoms": 0.562}, {"formula": "In", "share_of_atoms": 0.25}, {"formula": "Mg2Sn", "space_group": "Fm-3m", "share_of_atoms": 0.188, "formation_energy_eV_per_atom": -0.26, "structure_is_from": "the Materials Project"}], "energy_above_that_mixture_meV_per_atom": 158}, "structure": {"cell": {"a": 6.82, "b": 9.148, "c": 6.73}, "sites": [["Mg", "2a", 0, 0, 0], ["In", "2b", 0, 0.5, 0.0174], ["In", "2b", 0, 0.5, 0.4943], ["Sn", "2a", 0, 0, 0.4769], ["Sn", "8e", 0.2349, 0.2512, 0.7474]], "relaxed_in": "r²SCAN", "before_relaxation": {"source": "a calculated one from the Alexandria database", "space_group": "Imm2", "cell": {"a": 7.282, "b": 8.504, "c": 6.909}, "sites": [["Mg", "2a", 0, 0, 0], ["In", "2b", 0, 0.5, 0.0107], ["In", "2b", 0, 0.5, 0.4992], ["Sn", "2a", 0, 0, 0.4527], ["Sn", "8e", 0.2343, 0.2421, 0.7494]]}}, "notes_on_the_results": {"notes": ["DFT reaches this structure both by itself and after a learned potential has taken the relaxation's first steps. No distortion of lower symmetry was looked for, except any that an order of spins or orbitals brings, so the crystal may be unstable against one.", "No moments survive from a start with parallel spins."]}, "run_times": {"relaxation_and_ground_state": ["The learned potential PET-MAD, first guess at the structure, which DFT may not use (8 atoms): 14 s on 4 vCPUs (AMD EPYC).", "r²SCAN single point, 4 runs (8 atoms): from 9 s (144 k-points, light settings) to 20 s (48 k-points, spin-polarised) on 4 vCPUs (AMD EPYC), summing to 61 s.", "r²SCAN relaxation, 4 runs (8 atoms): from 14 s (192 k-points, 5 steps) to 33 s (432 k-points, 9 steps) on 16 vCPUs (AMD EPYC), summing to 79 s.", "r²SCAN relaxation, 5 runs (8 atoms): from 22 s (4×4×4 k-mesh, 8 steps) to 29 s (72 k-points, 10 steps) on 4 vCPUs (AMD EPYC), summing to 2.1 min.", "r²SCAN single point with band energies (8 atoms, 192 k-points, bands at 176 k-points): 15 s on 16 vCPUs (AMD EPYC).", "r²SCAN single point with density of states (8 atoms, 108 k-points, 864-point k-mesh for the density of states): 13 s on 16 vCPUs (AMD EPYC).", "r²SCAN+SOC single point with density of states (8 atoms, 108 k-points, 864-point k-mesh for the density of states): 32 s on 16 vCPUs (AMD EPYC).", "Together these used 50 vCPU-minutes."]}}